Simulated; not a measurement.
{"formula": "La5Mo4O16", "space_group": "P1", "property": "band gap and magnetic moments under pressure", "method": {"name": "r²SCAN+U (U = 2.7 eV on Mo), from cells of slightly less and more volume with the shape and atoms relaxed, at 0 K", "program": "dft", "known_error": "In our tests of r²SCAN on nine mostly stiff crystals without moments, the gap's dE/d ln V was on average 1.0 eV from the measured one and its dE/dP 7 meV per GPa, though a soft crystal's error per GPa can be many times that, and those tests say nothing of a magnet's slopes."}, "notes": ["The remaining notes are on the crystal's structure and ground state.", "The gap in r²SCAN+U may be too narrow, but a U on Mo or W can also open a gap in a crystal that is really a metal.", "r²SCAN+U can choose the wrong magnetic order, or give one to a crystal that really has none.", "With a U, an order of the d orbitals can distort a crystal far more than it really does.", "A U works against bonds between atoms of Mo or W, and favours moments in their place: in our tests with r²SCAN, it removed the pairs of MoO₂'s measured structure, and took the real La₂Mo₂O₇ from 9 to 67 meV per atom above the hull. This crystal has such bonds, so its energy above the hull is probably too high."], "structure": {"cell": {"a": 5.651, "b": 5.66, "c": 10.48, "alpha": 93.53, "beta": 93.95, "gamma": 90.07}, "sites": [["La", "1a", 0, 0, 0], ["La", "1a", 0.0288, 0.5081, 0.724], ["La", "1a", 0.4713, 0.9701, 0.3087], ["La", "1a", 0.5137, 0.0232, 0.7135], ["La", "1a", 0.9593, 0.4819, 0.2972], ["Mo", "1a", 0.4331, 0.4351, 0.1132], ["Mo", "1a", 0.4952, 0.4946, 0.5087], ["Mo", "1a", 0.5557, 0.5557, 0.9021], ["Mo", "1a", 0.9942, 0.9929, 0.5083], ["O", "1a", 0.0701, 0.0762, 0.6816], ["O", "1a", 0.1837, 0.2827, 0.4627], ["O", "1a", 0.2096, 0.2101, 0.1811], ["O", "1a", 0.2219, 0.6846, 0.1478], ["O", "1a", 0.2907, 0.7744, 0.8675], ["O", "1a", 0.2978, 0.8085, 0.5057], ["O", "1a", 0.3038, 0.3085, 0.9426], ["O", "1a", 0.4511, 0.4511, 0.7038], ["O", "1a", 0.5411, 0.5436, 0.3144], ["O", "1a", 0.6822, 0.223, 0.1494], ["O", "1a", 0.6841, 0.6795, 0.07], ["O", "1a", 0.6902, 0.1784, 0.5094], ["O", "1a", 0.7736, 0.2905, 0.8684], ["O", "1a", 0.779, 0.7825, 0.8324], ["O", "1a", 0.8106, 0.7021, 0.5502], ["O", "1a", 0.9199, 0.9158, 0.3329]], "relaxed_in": "r²SCAN+U (U = 2.7 eV on Mo)", "starting_structure": "a calculated one from the Materials Project"}, "values": {"gap_slope_with_pressure_meV_per_GPa": -13.8, "gap_slope_with_log_volume_eV": 1.87, "least_direct_gap_slope_with_log_volume_eV": 1.26, "log_moment_slope_with_log_volume": 1.41, "hydrostatic_bulk_modulus_GPa": 136}, "ground_state": {"method": "r²SCAN+U", "program": "dft", "energy_above_hull_meV_per_atom": 19, "band_gap_eV": 1.27, "magnetic_order": "ferrimagnetic"}, "notes_on_the_results": {"notes": ["With 2% less and more volume (steps of 0.02 in ln V), and the shape and atoms relaxed, in the same magnetic order, the pressure changes by +2.88 and −2.54 GPa, which is a bulk modulus of 136 GPa. Each 1% of volume changes a by 0.23%, b by 0.24% and c by 0.53%, and the angles too.", "The r²SCAN+U gap changes by −36 meV when squeezed and by +39 meV when stretched, so dE/d ln V is 1.87 eV and dE/dP is −13.8 meV per GPa.", "The least direct gap changes by −22 meV when squeezed and by +28 meV when stretched, so its dE/d ln V is 1.26 eV and its dE/dP is −9.3 meV per GPa.", "The integral of the spin density's size, which is 0.22 μB per atom, changes by −2.47% when squeezed and by +3.16% when stretched, so d ln m/d ln V is 1.41. The net moment doesn't change.", "The remaining notes are on the crystal's structure and ground state.", "The crystal's relaxation began in space group P-1 with 25 atoms in the primitive cell, and didn't keep that symmetry."]}, "run_times": {"this_property": ["r²SCAN+U relaxation in a fixed cell, 9 runs (50 atoms, 60 k-points, spin-polarised): from 8.3 min (4 steps) to 22 min (6 steps) on 16 vCPUs (AMD EPYC), summing to 2.1 h.", "r²SCAN+U single point, 3 runs (25 atoms, spin-polarised): from 72 s (120 k-points) to 85 s (128 k-points) on 16 vCPUs (AMD EPYC), summing to 3.9 min.", "r²SCAN+U single point with band energies, 3 runs (25 atoms, spin-polarised): from 1.9 min to 3.2 min (both of those: 120 k-points, bands at 64 k-points) on 16 vCPUs (AMD EPYC), summing to 7.1 min.", "Together these used 36 vCPU-hours."]}}